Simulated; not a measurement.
{"material": "amorphous Al₇₈Hf₂₂ oxide", "family": "amorphous high-κ oxides", "design": {"base": "Al", "second": "Hf", "second_percent": 22, "third": null, "third_percent": 0, "fourth": null, "fourth_percent": 0, "nitrogen": 0}, "nominal_atomic_percent": {"Al": 29.89, "Hf": 8.43, "O": 61.69}, "method": "One cell of this glass, which learned potentials quenched from the melt and DFT then relaxed. One cell's values scatter about the glass's. Springs kept the hot anions from pairing. So fast a quench leaves more disorder than a real glass has, and the composition may really crystallise or unmix. VASP then calculated the cells in r²SCAN+rVV10 at one k-point, without spin. A cell counts as relaxed if no force is over 0.15 eV/Å. A learned potential proposes how the ions follow a strain or a field, and directions in which it slides are pinned. That can leave one cell's modulus a fifth too high. The moduli are Voigt's averages, an upper bound. Neighbours are counted within 1.32 times the cation's usual distance to its three nearest anions, and their means are over the cations. The mean bond length averages each kind of bond's median. The formation energy is from the elements' crystals and molecules, whose runs had their own cutoff and k-meshes, with no correction. The electrons' responses are plain r²SCAN's. The spectrum is of independent electrons on a finer mesh, with the empty bands raised by HSE06's shift. Tauc's line is fitted where α is 30,000 to 200,000 per cm, and no gap is given where it ends well below the cells' lowest transitions. The index is at 633 nm, from ε∞ in a finite field, with that spectrum's dispersion.", "check_against_measurements": {"summary": "Against measurements on dense films and bulk glasses of oxides and oxynitrides, this method's mean error, and its root-mean-square error in a change, were: density 1% low and 5% (45 cases); Young's modulus 18% low and 21% (29 cases); index 1% high and 3% (34 cases); dielectric constant κ 3% low and 37% (76 cases); Tauc gap 13% low and 23% (31 cases, and 1 with no value). Over amorphous materials of all sorts, they were 1% high and 2% for 50 bond lengths, and 1% high and 13% for 53 coordination numbers. No formation energy or thermal conductivity was compared.", "properties": {"density": {"bar": "met", "least_change_taken_as_resolved": "12%"}, "Young's modulus": {"bar": "missed, with an error in a change of 21% (23% among films), against a bar of 11% and 64% for predicting no change", "least_change_taken_as_resolved": "26%"}, "refractive index": {"bar": "missed, with an error in a change of 4.1% among films, against a bar of 3.5% and 19% for predicting no change", "least_change_taken_as_resolved": "7%"}, "dielectric constant κ": {"bar": "missed, with an error in a change of 37% (45% among films), against a bar of 15% and 90% for predicting no change", "least_change_taken_as_resolved": "57%"}, "Tauc gap": {"bar": "missed, with an error in a change of 23%, against a bar of 9% and 39% for predicting no change", "least_change_taken_as_resolved": "26%"}, "mean bond length": {"bar": "missed, with an error in a change of 2.7% among films, against a bar of 2% and 22% for predicting no change", "least_change_taken_as_resolved": "4%"}, "mean coordination number": {"bar": "missed, with an error in a change of 13% (15% among films), against a bar of 10% and 69% for predicting no change", "least_change_taken_as_resolved": "17%"}}}, "atoms_in_the_cell": {"Al": 30, "Hf": 8, "O": 61}, "density_g_per_cm3": 4.736, "youngs_modulus_gpa": 149.943, "mean_coordination": 5.079, "mean_bond_length_angstrom": 1.894, "formation_energy_ev_per_atom": -3.366, "static_dielectric_constant": 10.297, "refractive_index": 1.759, "tauc_gap_ev": 5.763, "bulk_modulus_gpa": 112.311, "shear_modulus_gpa": 58.687, "electronic_dielectric_constant": 3.037, "hse06_gap_between_levels_at_gamma_ev": 5.884, "failures": [], "structure_from_the_learned_potential": {"cubic_cell_side_angstrom": 10.422, "positions_angstrom": {"Al": [[7.443, 2.425, 8.014], [10.198, 3.105, 7.155], [3.658, 6.945, 1.393], [0.462, 1.414, 1.839], [8.116, 6.547, 3.021], [6.619, 5.99, 0.229], [4.432, 5.48, 6.385], [0.639, 8.225, 7.635], [6.011, 2.85, 0.268], [2.838, 10.255, 8.645], [5.158, 8.738, 6.357], [8.274, 1.132, 5.843], [2.918, 4.846, 3.72], [4.019, 4.947, 9.63], [0.283, 9.233, 10.322], [7.597, 9.855, 3.744], [7.873, 2.306, 2.848], [3.538, 0.99, 6.424], [0.335, 0.429, 5.179], [2.978, 3.144, 7.895], [4.821, 9.861, 3.977], [9.98, 8.31, 4.66], [7.772, 4.882, 6.025], [3.315, 1.929, 0.433], [8.392, 0.856, 0.65], [5.524, 4.8, 2.502], [2.198, 8.836, 5.437], [9.145, 3.548, 10.333], [1.936, 9.29, 2.423], [6.312, 6.94, 8.099]], "Hf": [[5.135, 10.011, 0.95], [5.663, 2.815, 4.946], [0.888, 6.066, 1.055], [7.805, 9.467, 8.755], [9.139, 6.358, 9.12], [1.317, 5.659, 6.469], [10.171, 4.687, 3.908], [2.628, 1.9, 3.744]], "O": [[4.931, 1.768, 1.135], [2.497, 1.382, 7.907], [9.404, 3.101, 3.099], [3.878, 8.72, 4.949], [6.12, 2.752, 8.99], [4.168, 2.66, 6.538], [8.42, 0.574, 2.38], [9.619, 5.953, 2.319], [6.722, 6.154, 2.028], [6.263, 8.72, 7.815], [5.144, 6.994, 6.727], [9.966, 1.666, 6.185], [1.41, 9.239, 8.921], [2.16, 0.494, 5.391], [5.848, 4.72, 5.654], [10.24, 7.54, 0.104], [8.174, 5.457, 4.397], [7.228, 1.437, 4.406], [10.413, 4.83, 10.194], [3.583, 4.907, 7.843], [9.05, 3.008, 8.554], [7.46, 2.991, 6.326], [2.117, 7.599, 6.726], [6.838, 0.041, 10.36], [0.168, 6.626, 5.052], [9.272, 10.162, 10.025], [6.256, 9.461, 5.111], [1.366, 3.741, 7.413], [2.133, 2.146, 1.721], [2.88, 5.826, 0.239], [9.93, 2.046, 0.544], [0.728, 1.074, 3.537], [3.453, 0.245, 10.217], [1.142, 8.853, 3.922], [0.446, 6.436, 8.064], [3.467, 10.167, 2.669], [7.437, 7.43, 9.721], [4.131, 5.89, 2.764], [6.549, 3.509, 3.181], [7.637, 2.551, 0.905], [6.077, 9.824, 2.699], [4.454, 1.077, 4.711], [1.485, 5.196, 2.762], [8.489, 8.177, 3.589], [4.789, 8.092, 0.784], [1.63, 3.495, 4.458], [4.096, 3.479, 3.597], [7.977, 4.949, 10.181], [2.125, 7.745, 1.668], [9.03, 10.144, 4.905], [9.301, 8.324, 8.091], [0.873, 10.131, 1.292], [9.728, 4.45, 6.093], [3.048, 5.554, 5.317], [0.443, 9.239, 6.149], [3.972, 9.886, 7.275], [3.368, 3.225, 9.676], [7.727, 5.932, 7.492], [7.715, 0.713, 7.506], [5.408, 6.04, 9.326], [5.367, 4.447, 0.739]]}}, "structure_relaxed_by_dft": {"cubic_cell_side_angstrom": 10.405, "positions_angstrom": {"Al": [[7.407, 2.42, 7.996], [10.171, 3.094, 7.154], [3.643, 6.945, 1.39], [0.414, 1.448, 1.879], [8.105, 6.53, 3.013], [6.599, 5.988, 0.231], [4.425, 5.467, 6.369], [0.646, 8.192, 7.628], [5.987, 2.848, 0.273], [2.834, 10.226, 8.638], [5.153, 8.714, 6.345], [8.261, 1.115, 5.835], [2.91, 4.838, 3.705], [4.007, 4.948, 9.61], [0.291, 9.233, 10.318], [7.6, 9.833, 3.731], [7.869, 2.302, 2.831], [3.541, 0.99, 6.426], [0.346, 0.417, 5.192], [2.967, 3.137, 7.89], [4.828, 9.849, 3.971], [9.971, 8.283, 4.654], [7.77, 4.871, 6.011], [3.286, 1.93, 0.448], [8.384, 0.852, 0.634], [5.508, 4.794, 2.503], [2.203, 8.8, 5.431], [9.126, 3.546, 10.315], [1.927, 9.3, 2.422], [6.306, 6.93, 8.082]], "Hf": [[5.122, 10.006, 0.951], [5.666, 2.809, 4.929], [0.887, 6.069, 1.044], [7.795, 9.442, 8.74], [9.126, 6.344, 9.107], [1.33, 5.625, 6.462], [10.174, 4.673, 3.893], [2.627, 1.891, 3.751]], "O": [[4.908, 1.771, 1.144], [2.5, 1.374, 7.905], [9.425, 3.074, 3.045], [3.881, 8.705, 4.937], [6.083, 2.744, 8.976], [4.138, 2.672, 6.513], [8.43, 0.57, 2.37], [9.607, 5.944, 2.308], [6.703, 6.153, 2.029], [6.249, 8.706, 7.801], [5.142, 6.976, 6.708], [9.949, 1.652, 6.191], [1.41, 9.212, 8.916], [2.171, 0.492, 5.39], [5.842, 4.71, 5.639], [10.213, 7.545, 0.107], [8.165, 5.434, 4.381], [7.231, 1.437, 4.391], [10.392, 4.83, 10.167], [3.559, 4.908, 7.826], [9.01, 3.011, 8.539], [7.447, 2.986, 6.309], [2.129, 7.568, 6.724], [6.83, 0.036, 10.348], [0.177, 6.602, 5.036], [9.266, 10.152, 9.99], [6.262, 9.442, 5.102], [1.354, 3.725, 7.421], [2.112, 2.155, 1.745], [2.87, 5.828, 0.229], [9.915, 2.047, 0.526], [0.734, 1.067, 3.56], [3.432, 0.245, 10.214], [1.147, 8.834, 3.918], [0.442, 6.412, 8.043], [3.461, 10.177, 2.677], [7.423, 7.424, 9.701], [4.115, 5.885, 2.753], [6.545, 3.499, 3.163], [7.615, 2.536, 0.896], [6.077, 9.828, 2.691], [4.467, 1.074, 4.714], [1.49, 5.186, 2.737], [8.483, 8.161, 3.578], [4.78, 8.087, 0.777], [1.615, 3.519, 4.463], [4.09, 3.474, 3.584], [7.958, 4.946, 10.177], [2.112, 7.754, 1.657], [9.024, 10.117, 4.904], [9.288, 8.304, 8.064], [0.855, 10.142, 1.309], [9.709, 4.429, 6.076], [3.053, 5.546, 5.298], [0.462, 9.214, 6.146], [3.967, 9.86, 7.268], [3.357, 3.226, 9.67], [7.717, 5.925, 7.471], [7.682, 0.709, 7.49], [5.401, 6.025, 9.3], [5.351, 4.448, 0.737]]}}, "run_times": ["melt and quench on the learned potential PET-MAD-S 1.6 (with VASP's single points, to correct its pressure), 6 runs (99 to 102 atoms): 4,713 to 5,421 s each on 4 vCPUs (AMD EPYC, Intel Xeon).", "r²SCAN+rVV10 relaxation in VASP, 6 runs (99 to 102 atoms): 201 to 443 s each on 16 vCPUs (AMD EPYC, Intel Xeon).", "r²SCAN response to a field in VASP, 4 runs (99 to 102 atoms): 662 to 1,265 s each on 16 vCPUs (AMD EPYC).", "r²SCAN+rVV10 force constants in VASP, 4 runs (99 to 102 atoms): 501 to 636 s each on 16 vCPUs (AMD EPYC).", "r²SCAN+rVV10 elastic constants in VASP, 6 runs (99 to 102 atoms): 636 to 1,034 s each on 16 vCPUs (AMD EPYC, Intel Xeon).", "HSE06 levels in VASP, 4 runs (99 to 102 atoms): 103 to 195 s each on 16 vCPUs (AMD EPYC, Intel Xeon).", "r²SCAN optical spectrum in VASP, 4 runs (99 to 102 atoms): 310 to 731 s each on 16 vCPUs (AMD EPYC, Intel Xeon)."]}